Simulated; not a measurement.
{"material": "amorphous SiO₂/largely crystalline HfO₂ with an oxide layer of 50% Tb and 50% Ti", "family": "dipole layers between amorphous silica and largely crystalline hafnia", "design": {"dopant": "Tb", "codopant": "Ti", "share": 50}, "added_cations_1e14_per_cm2": {"Tb": 3.63, "Ti": 3.63}, "method": "Learned potentials made this structure. NEP89 quenched the two films, and PET-MAD relaxed them, and then, with every mass set to 25 u, melted the middle of the stack at 5000 K, held it at 3200 K for 4.5 ps, cooled it to 1400 K in 9 ps and then to 100 K, and relaxed it. r²SCAN in our DFT code at 500 eV (PAW, Γ point, dipole correction) then relaxed it for up to 12 steps, towards 0.12 eV/Å. Atoms tagged 0 stayed where the potentials put them, and those tagged 2 moved as one body. The undoped stacks' and crystalline oxides' values were calculated beforehand in our DFT code, with the same PAW files. A threshold shift is the vacuum step of a blank, which is the same stack with a layer of HfO₂, less this stack's. The learned potential is poor for open 4f shells, so it melted Y in place of Tb, and only the DFT relaxation tells the two apart. There Tb is trivalent, with its 4f electrons held in the core, so their levels are left out of the gap.", "check_against_measurements": "This method missed its check: for six elements, differences between mean shifts were 0.32 V off, where 0.25 was allowed and predicting no change gives 0.44. That supports a large change's direction, and not its size. The other quantities are unchecked. No measured shift was compared for Tb. Measured with Ti alone, in other stacks: about +0.25 V for 1 nm of its oxide (Maeng et al., Applied Physics Letters 96, 082905, 2010).", "limits": "There is no silicon channel, gate metal or fixed charge, and the layer was put at the interface by hand. The potentials have no explicit long-range electrostatics. PET-MAD's energies favour large dipoles more than r²SCAN's do, so it probably exaggerates differences between layers. The slab's free faces can set its gap. The melt's height is fixed by an assumed volume for each oxide, which the added thickness mostly repeats.", "note": "This is one small glass. Its step scatters from glass to glass by 0.6 to 1.2 V, depending on the layer, so only the mean of many is a prediction. A state's shares are as our DFT code divides it among the atoms, and another division would give other shares.", "caution": "Some of these results are doubtful; see the notes after them.", "zero_of_the_shifts": "The blank only adds HfO₂ to HfO₂, which should shift nothing, yet its vacuum step lies 0.26 ± 0.05 V from that of the stack with no layer, for an unknown cause. So the zero of these shifts is unsure by about that much, and those from the blank were mostly more negative than the measured ones. This layer's mean shift is negative from the blank and positive from the stack with no layer, so the calculation doesn't show which way it moves a threshold.", "threshold_shift_of_all_cells_V": {"mean": -0.234, "standard_error": 0.068, "cells": 128, "mean_from_the_stack_with_no_layer": 0.031}, "r2SCAN": {"vacuum_step_hafnia_less_silica_eV": -1.656, "slab_gap_eV": 3.631, "highest_filled_state_shares": {"O": 0.94, "Si": 0.0, "Hf": 0.02, "Tb": 0.02, "Ti": 0.02}, "lowest_empty_state_shares": {"O": 0.24, "Si": 0.01, "Hf": 0.07, "Tb": 0.02, "Ti": 0.66}, "threshold_shift_V": -0.184, "largest_force_left_eV_per_angstrom": 0.107, "dopants": {"Tb": {"effective_coordination_number": 5.51, "oxygen_bond_angstrom": 2.278, "share_of_its_oxygens_on_Si": 0.25, "share_of_its_oxygens_on_Hf": 0.7}, "Ti": {"effective_coordination_number": 4.19, "oxygen_bond_angstrom": 1.842, "share_of_its_oxygens_on_Si": 0.38, "share_of_its_oxygens_on_Hf": 0.5}}, "Si_O_Si_bridges": 43, "oxygens_on_one_Si": 10, "O_O_bonds": 0}, "structure_from_the_learned_potentials": {"cell_angstrom": [10.5, 10.5, 29.0], "elements": "O Si O Si O O Si Si O Si O Si O O O O Si O O O O Si Si O O O Si O O O O O Si O O O O Si O O O O Si O O Si Si Si O O O Si O O Si O O O O O O Si Si O O O O O Si Si Si Si O Hf O O Hf O O O Hf Hf O O O Hf O Hf O Hf O O Hf O O O O Hf O O O O O Hf Hf O O Hf Hf O O Hf Hf O Hf O O Hf O O O O O O O O Hf O Hf O Hf O O O O O O Hf O O O Hf Hf Hf O Tb O O Ti O O Ti O Ti O O O Ti Tb O O Tb O O Tb O", "tags": "0011100001111100010101111001100101010111011010111111001101100000000000111122222221121211112122221211111121212222222221211112222111221212111121111111111111111111111111", "positions_angstrom": [[10.264, 2.8, 5.331], [2.263, 7.018, 6.876], [4.833, 5.455, 12.456], [7.265, 9.439, 12.054], [3.883, 7.509, 10.823], [3.798, 2.827, 8.121], [10.419, 5.594, 7.371], [8.931, 3.667, 5.84], [3.517, 6.931, 5.873], [4.444, 4.87, 13.946], [5.685, 1.702, 9.718], [4.367, 2.63, 9.639], [9.702, 4.369, 11.713], [4.532, 9.973, 10.51], [2.628, 7.058, 8.456], [5.298, 7.05, 7.696], [6.586, 6.3, 8.289], [10.154, 10.073, 13.274], [7.691, 7.498, 8.354], [8.917, 6.468, 10.378], [1.378, 5.684, 6.692], [9.028, 0.695, 13.512], [4.43, 8.79, 11.627], [9.192, 2.486, 9.855], [0.923, 0.332, 10.782], [4.754, 1.205, 6.179], [3.985, 2.627, 6.516], [7.114, 10.125, 10.564], [7.494, 2.616, 16.508], [5.816, 10.239, 8.15], [1.142, 0.468, 5.961], [5.898, 8.582, 12.289], [9.658, 3.0, 8.401], [3.539, 9.264, 12.903], [2.437, 2.69, 5.968], [3.124, 1.875, 10.318], [10.167, 6.987, 8.148], [8.712, 5.664, 11.746], [4.868, 3.917, 10.464], [8.457, 8.403, 12.19], [7.506, 3.908, 5.054], [1.473, 8.348, 10.456], [5.814, 0.098, 9.724], [3.308, 9.922, 7.271], [0.944, 2.813, 11.328], [5.055, 7.336, 6.109], [0.611, 9.548, 9.844], [9.076, 7.546, 9.2], [6.161, 5.945, 9.816], [9.192, 1.922, 12.46], [9.574, 9.003, 9.71], [5.749, 5.104, 11.151], [1.452, 8.335, 6.368], [1.031, 9.946, 8.368], [2.465, 7.105, 10.096], [2.486, 1.39, 12.78], [5.306, 8.948, 5.886], [1.889, 5.841, 10.879], [7.23, 5.026, 11.878], [5.923, 6.235, 5.244], [10.247, 4.506, 8.553], [1.723, 9.815, 6.946], [6.281, 4.722, 5.815], [6.855, 5.044, 7.304], [4.933, 3.802, 5.887], [8.547, 2.899, 7.223], [9.44, 5.187, 6.15], [0.447, 2.175, 7.816], [0.943, 2.064, 6.247], [4.836, 10.209, 6.844], [1.908, 1.524, 11.282], [9.83, 2.818, 11.315], [1.249, 7.648, 13.79], [0.699, 9.173, 18.512], [0.566, 6.421, 23.883], [0.561, 8.863, 23.944], [9.316, 2.475, 23.522], [2.312, 6.47, 21.924], [4.062, 6.42, 23.881], [2.313, 1.223, 21.94], [2.312, 7.716, 23.513], [4.132, 4.024, 18.756], [5.206, 0.741, 17.804], [9.312, 9.195, 22.131], [9.204, 1.227, 15.034], [5.815, 2.475, 23.522], [4.082, 10.485, 20.165], [5.675, 1.334, 19.732], [9.476, 8.057, 18.107], [2.17, 6.553, 19.8], [5.81, 6.474, 21.923], [9.603, 5.454, 18.196], [0.565, 5.058, 22.406], [2.313, 3.941, 22.125], [7.564, 8.863, 23.946], [0.564, 3.62, 23.941], [7.522, 0.529, 20.179], [9.313, 7.719, 23.514], [7.713, 6.163, 16.457], [4.479, 6.059, 15.047], [7.613, 7.904, 20.113], [5.594, 5.601, 18.156], [3.991, 2.556, 20.177], [9.236, 6.827, 19.795], [4.063, 10.31, 22.422], [0.535, 10.44, 20.238], [9.316, 6.471, 21.927], [0.425, 3.876, 18.766], [7.564, 10.311, 22.424], [5.815, 3.946, 22.127], [7.565, 1.178, 23.899], [2.314, 2.473, 23.522], [0.563, 10.31, 22.423], [9.317, 3.941, 22.123], [7.567, 5.057, 22.404], [0.567, 1.176, 23.899], [4.061, 8.861, 23.942], [9.398, 1.19, 19.802], [4.065, 1.175, 23.898], [3.849, 8.57, 16.24], [4.028, 5.567, 20.237], [6.002, 3.116, 18.881], [0.532, 2.454, 20.181], [5.814, 9.199, 22.135], [7.567, 3.62, 23.937], [5.814, 1.227, 21.94], [5.813, 7.717, 23.513], [1.028, 8.189, 16.647], [9.65, 6.808, 16.451], [5.423, 8.197, 18.484], [4.063, 5.057, 22.406], [2.312, 9.196, 22.131], [7.566, 5.356, 20.132], [9.314, 1.222, 21.941], [0.517, 7.789, 20.056], [7.562, 6.423, 23.877], [0.499, 5.616, 15.518], [2.31, 1.407, 19.791], [0.571, 5.24, 20.306], [4.177, 3.521, 16.768], [4.063, 3.618, 23.938], [5.525, 2.343, 15.935], [4.008, 9.575, 18.051], [6.024, 6.8, 19.852], [9.541, 6.352, 12.961], [7.556, 4.423, 17.963], [9.107, 8.169, 15.057], [7.527, 0.102, 13.188], [9.846, 8.255, 13.476], [5.4, 3.629, 14.404], [2.188, 5.367, 18.142], [9.3, 1.874, 16.717], [0.199, 3.063, 16.72], [3.28, 0.261, 13.917], [2.008, 10.16, 15.044], [2.213, 0.149, 18.175], [4.636, 0.932, 14.883], [2.169, 8.399, 15.298], [1.164, 5.535, 12.85], [9.792, 0.443, 17.898], [2.632, 8.24, 18.884], [2.051, 4.268, 16.082], [9.036, 2.832, 18.668], [2.265, 2.97, 18.442], [5.685, 7.042, 16.47], [2.822, 4.456, 13.957]]}, "structure_after_r2SCAN": {"cell_angstrom": [10.5, 10.5, 29.0], "elements": "O Si O Si O O Si Si O Si O Si O O O O Si O O O O Si Si O O O Si O O O O O Si O O O O Si O O O O Si O O Si Si Si O O O Si O O Si O O O O O O Si Si O O O O O Si Si Si Si O Hf O O Hf O O O Hf Hf O O O Hf O Hf O Hf O O Hf O O O O Hf O O O O O Hf Hf O O Hf Hf O O Hf Hf O Hf O O Hf O O O O O O O O Hf O Hf O Hf O O O O O O Hf O O O Hf Hf Hf O Tb O O Ti O O Ti O Ti O O O Ti Tb O O Tb O O Tb O", "tags": "0011100001111100010101111001100101010111011010111111001101100000000000111122222221121211112122221211111121212222222221211112222111221212111121111111111111111111111111", "positions_angstrom": [[10.264, 2.8, 5.331], [2.263, 7.018, 6.876], [4.685, 5.366, 12.451], [7.148, 9.321, 11.976], [3.849, 7.379, 10.775], [3.798, 2.827, 8.121], [10.419, 5.594, 7.371], [8.931, 3.667, 5.84], [3.517, 6.931, 5.873], [4.194, 4.66, 13.856], [5.594, 1.664, 9.797], [4.293, 2.604, 9.644], [9.529, 4.287, 11.644], [4.435, 9.897, 10.452], [2.628, 7.058, 8.456], [5.298, 7.05, 7.696], [6.586, 6.3, 8.289], [10.035, 9.936, 13.074], [7.691, 7.498, 8.354], [8.869, 6.372, 10.321], [1.378, 5.684, 6.692], [8.923, 0.548, 13.38], [4.323, 8.701, 11.549], [9.157, 2.417, 9.811], [0.831, 0.349, 10.749], [4.754, 1.205, 6.179], [3.985, 2.627, 6.516], [7.029, 10.043, 10.516], [7.203, 2.38, 16.323], [5.816, 10.239, 8.15], [1.142, 0.468, 5.961], [5.772, 8.504, 12.237], [9.658, 3.0, 8.401], [3.364, 9.116, 12.786], [2.437, 2.69, 5.968], [3.025, 1.866, 10.293], [10.167, 6.987, 8.148], [8.556, 5.597, 11.689], [4.748, 3.922, 10.422], [8.302, 8.241, 12.059], [7.506, 3.908, 5.054], [1.496, 8.368, 10.454], [5.73, 0.064, 9.72], [3.308, 9.922, 7.271], [0.855, 2.815, 11.373], [5.055, 7.336, 6.109], [0.596, 9.534, 9.835], [9.067, 7.514, 9.203], [6.106, 5.93, 9.802], [9.087, 1.832, 12.406], [9.572, 8.958, 9.732], [5.612, 5.094, 11.122], [1.452, 8.335, 6.368], [1.031, 9.946, 8.368], [2.402, 7.067, 10.068], [2.387, 1.321, 12.755], [5.306, 8.948, 5.886], [1.756, 5.806, 10.78], [7.082, 4.976, 11.853], [5.923, 6.235, 5.244], [10.247, 4.506, 8.553], [1.723, 9.815, 6.946], [6.281, 4.722, 5.815], [6.855, 5.044, 7.304], [4.933, 3.802, 5.887], [8.547, 2.899, 7.223], [9.44, 5.187, 6.15], [0.447, 2.175, 7.816], [0.943, 2.064, 6.247], [4.836, 10.209, 6.844], [1.822, 1.52, 11.264], [9.737, 2.743, 11.285], [1.074, 7.495, 13.636], [0.332, 8.979, 18.342], [0.179, 6.233, 23.683], [0.174, 8.675, 23.745], [8.928, 2.287, 23.322], [1.924, 6.282, 21.725], [3.674, 6.232, 23.682], [1.925, 1.035, 21.741], [1.924, 7.528, 23.314], [3.786, 3.819, 18.559], [4.876, 0.519, 17.626], [8.925, 9.007, 21.932], [9.074, 1.013, 14.914], [5.427, 2.287, 23.322], [3.71, 10.295, 19.971], [5.317, 1.142, 19.542], [9.126, 7.867, 17.906], [1.808, 6.356, 19.606], [5.422, 6.286, 21.724], [9.272, 5.269, 17.992], [0.178, 4.87, 22.206], [1.925, 3.753, 21.925], [7.176, 8.675, 23.747], [0.176, 3.432, 23.741], [7.153, 0.335, 19.999], [8.925, 7.531, 23.315], [7.416, 5.985, 16.224], [4.123, 5.792, 15.02], [7.241, 7.693, 19.886], [5.255, 5.405, 17.953], [3.634, 2.363, 19.98], [8.872, 6.631, 19.59], [3.676, 10.122, 22.223], [0.163, 10.25, 20.056], [8.928, 6.283, 21.728], [0.074, 3.681, 18.587], [7.177, 10.123, 22.225], [5.427, 3.758, 21.928], [7.177, 0.99, 23.7], [1.926, 2.285, 23.323], [0.176, 10.122, 22.223], [8.929, 3.753, 21.923], [7.179, 4.869, 22.204], [0.179, 0.988, 23.699], [3.674, 8.673, 23.743], [9.028, 1.01, 19.622], [3.677, 0.987, 23.698], [3.555, 8.392, 16.074], [3.664, 5.368, 20.042], [5.658, 2.902, 18.66], [0.175, 2.262, 20.0], [5.427, 9.011, 21.935], [7.179, 3.432, 23.737], [5.426, 1.039, 21.741], [5.425, 7.529, 23.314], [0.726, 7.99, 16.505], [9.348, 6.62, 16.252], [5.031, 7.991, 18.337], [3.675, 4.869, 22.206], [1.925, 9.008, 21.932], [7.203, 5.149, 19.926], [8.926, 1.034, 21.742], [0.148, 7.59, 19.868], [7.174, 6.235, 23.678], [0.231, 5.458, 15.336], [1.939, 1.218, 19.597], [0.205, 5.052, 20.11], [3.839, 3.244, 16.604], [3.675, 3.43, 23.739], [5.24, 2.1, 15.816], [3.646, 9.383, 17.898], [5.656, 6.58, 19.662], [9.36, 6.231, 12.934], [7.224, 4.238, 17.738], [8.93, 8.084, 14.912], [7.417, -0.028, 13.104], [9.699, 8.126, 13.348], [5.138, 3.402, 14.287], [1.855, 5.164, 17.957], [8.994, 1.68, 16.568], [-0.151, 2.91, 16.56], [3.077, 0.071, 13.828], [1.755, 10.004, 14.919], [1.851, -0.044, 17.989], [4.49, 0.636, 14.764], [1.883, 8.23, 15.179], [0.975, 5.35, 12.705], [9.442, 0.246, 17.748], [2.274, 8.051, 18.726], [1.739, 4.046, 15.912], [8.683, 2.65, 18.506], [1.908, 2.768, 18.249], [5.388, 6.903, 16.302], [2.587, 4.226, 13.786]]}, "notes_on_the_results": {"known_limit": "Where our DFT code holds a lanthanide's 4f shell in the core, it uses pslibrary's PAW files with an added f projector. That projector was set by agreement with VASP, so a repeat in VASP isn't wholly independent. "}, "run_times": ["melt and quench of 2 cells with the learned potential PET-MAD, 64 runs (166 atoms): 2,041 to 7,983 s each on 4 vCPUs (AMD EPYC, Intel Xeon).", "r²SCAN relaxation in our DFT code, 128 runs (166 atoms): 125 to 1,268 s each on 16 vCPUs (AMD EPYC, Intel Xeon).", "HSE06 single point in our DFT code, 4 runs (166 atoms): 578 to 921 s each on 16 vCPUs (AMD EPYC, Intel Xeon)."]}